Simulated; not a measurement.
{"formula": "NiCu3", "space_group": "Pm-3m", "property": "vacancy", "of": {"defect": "Cu vacancy", "charge": 0}, "method": {"name": "r²SCAN supercell, relaxed in a fixed cell", "program": "dft", "known_error": "In 25 pure metals the vacancy's energy was 0.3 eV from the measured one on average and up to 1.1 eV off; no alloy or metallic compound was checked, and of magnetic compounds only two oxides, whose O vacancies were 0.3 and 0.9 eV too high."}, "notes": ["It is in a supercell of 64 atoms that repeats every 10.0 Å."], "caution": "Some of these results are doubtful; see the notes after them.", "structure": {"cell": {"a": 3.544}, "sites": [["Ni", "1a", 0, 0, 0], ["Cu", "3c", 0, 0.5, 0.5]], "relaxed_in": "r²SCAN", "starting_structure": "an ordered model of a disordered alloy, made by putting other elements into a structure from the Materials Project or the Crystallography Open Database and relaxing it with the learned potential PET-OMat"}, "values": {"formation_energy_with_its_atom_put_in_its_element_eV": 1.48, "the_same_with_no_atom_moved_eV": 1.52, "element_as": "fcc Cu (space group Fm-3m)", "change_of_net_moment_muB": 0.0}, "ground_state": {"method": "r²SCAN", "program": "dft", "energy_above_hull_meV_per_atom": 32, "magnetic_order": "none"}, "notes_on_the_results": {"notes": ["Relaxing moves the nearest atoms: 4 Ni by under 0.01 Å on average; 8 Cu by 0.04 Å inwards on average.", "A learned potential (PET-OMat) gave DFT its first guess, and found no other low minimum by pushing the atoms around this vacancy.", "The crystal lies above a mixture that has elemental Cu, so Cu's chemical potential in it may be above the element's, which would raise the energy by as much.", "The remaining notes are on the crystal's structure and ground state.", "Another structure of this formula, one built by analogy with a form of PdCu₃, in space group P4/mmm, lies 6 meV per atom below the crystal."]}, "run_times": {"this_property": ["The learned potential PET-OMat, relaxations of a supercell with a vacancy (63 atoms, 1 defect position): 26 s on 16 vCPUs (AMD EPYC).", "r²SCAN relaxation in a fixed cell, 2 runs (3×3×3 k-mesh, 4 steps): 27 s (63 atoms) and 30 s (64 atoms) on 16 vCPUs (AMD EPYC).", "r²SCAN single point, 4 runs (63 atoms): from 15 s (3×3×3 k-mesh) to 94 s (6×6×6 k-mesh) on 16 vCPUs (AMD EPYC), summing to 3.5 min.", "r²SCAN single point, 2 runs (4 atoms): 4 s (432 k-points) and 6 s (3,456 k-points) on 4 vCPUs (AMD EPYC).", "Together these used 79 vCPU-minutes.", "Its runs, timed or not, include those on the perfect crystal, but not any shared ones behind its element's energy."]}}